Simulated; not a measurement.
{"formula": "CaSbF5", "space_group": "Pbcm", "property": "relaxed structure and formation energy", "method": {"name": "r²SCAN", "program": "dft", "known_error": "On oxides and halides in our tests, it missed measured formation enthalpies by 0.07 eV per atom and volumes by 1% on average. Its competing phases and elements may have used any of our builds. Put on one zero, their energies agreed within 0.13 meV per atom in nine of ten, but about one magnetic run in fifty ended in another state."}, "notes": ["The values with spin–orbit coupling rest on a further run, with no atom moved. All the others leave it out.", "The hull is built from a list of measured and predicted phases of these elements, in the same method. Most of those were relaxed by a learned potential and then loosely by DFT, which in a few left the potential's cell as it was.", "A label such as F1 counts that element's sites, in the structure's order.", "The formation energy is relative to fcc Ca, rhombohedral Sb and F₂ molecules.", "The gap of a halide in r²SCAN is typically 25 to 35% too narrow, by our tests."], "values": {"formation_energy_eV_per_atom": -3.225, "energy_above_hull_meV_per_atom": 12, "cohesive_energy_eV_per_atom": 4.51, "band_gap_eV": 5.28, "gap_is_direct": false, "least_direct_gap_eV": 5.38, "density_g_per_cm3": 4.41, "volume_Å3_per_atom": 13.8, "magnetic_order": "none", "formation_energy_with_spin_orbit_eV_per_atom": -3.218, "band_gap_with_spin_orbit_eV": 5.23, "least_direct_gap_with_spin_orbit_eV": 5.33, "dimensions_of_bonding": 3, "is_polar": false, "nearest_neighbours_Å": {"Sb–F": 1.96, "Ca–F": 2.34}, "neighbours": {"Ca": "10 F (8 at 2.34 to 2.51 and 2 at 2.86 Å)", "Sb": "5 F (1 at 1.96 and 4 at 2.14 Å)", "F1": "1 Sb at 1.96 Å and 2 Ca at 2.86 Å", "F2": "1 Sb at 2.14 Å and 2 Ca at 2.34 and 2.51 Å", "F3": "1 Sb at 2.14 Å and 2 Ca at 2.38 and 2.45 Å"}, "shortest_distances_of_other_pairs_Å": {"Ca–Sb": 3.62}, "lowest_mixture_of_other_formulas": [{"formula": "SbF3", "space_group": "Ama2", "share_of_atoms": 0.571, "formation_energy_eV_per_atom": -2.482, "structure_is_from": "the Materials Project"}, {"formula": "CaF2", "space_group": "Fm-3m", "share_of_atoms": 0.429, "formation_energy_eV_per_atom": -4.245, "structure_is_from": "the Materials Project"}], "energy_above_that_mixture_meV_per_atom": 12}, "structure": {"cell": {"a": 4.107, "b": 8.27, "c": 11.381}, "sites": [["Ca", "4c", -0.0139, 0.25, 0], ["Sb", "4d", 0.3697, 0.0575, 0.25], ["F", "4d", 0.0236, 0.2212, 0.25], ["F", "8e", 0.0522, 0.5118, 0.6099], ["F", "8e", 0.5046, 0.7167, 0.1091]], "relaxed_in": "r²SCAN", "before_relaxation": {"source": "a calculated one from the Open Quantum Materials Database", "space_group": "Pbcm", "cell": {"a": 4.013, "b": 8.217, "c": 10.854}, "sites": [["Ca", "4c", 0.0319, 0.25, 0], ["Sb", "4d", 0.4112, 0.0343, 0.25], ["F", "4d", 0.0737, 0.215, 0.25], ["F", "8e", 0.0589, 0.5239, 0.6118], ["F", "8e", 0.4616, 0.6933, 0.1034]]}}, "notes_on_the_results": {"notes": ["DFT reaches this structure both by itself and after a learned potential has taken the relaxation's first steps. No distortion of lower symmetry was looked for, except any that an order of spins or orbitals brings, so the crystal may be unstable against one.", "Through its 10 F, Ca shares faces with 2 Sb, edges with 4 Ca, and corners with 2 Ca and 4 Sb. Through its 5 F, Sb shares faces with 2 Ca, and corners with 4 Ca.", "Another structure of this formula, one from the Materials Project in space group Cmcm, lies 1 meV per atom below the crystal, which counts as a tie, and has nearly the same volume.", "No moments survive from a start with parallel spins.", "The band gap is indirect, from the zone-boundary point k = (0.5, 0, 0) to Γ. The least direct gap lies at Γ. Here k is in the reciprocal axes of the conventional cell."]}, "run_times": {"relaxation_and_ground_state": ["The learned potential PET-MAD, first guess at the structure, which DFT may not use (28 atoms): 18 s on 4 vCPUs (AMD EPYC).", "r²SCAN single point, 3 runs (28 atoms): from 20 s (16 k-points) to 69 s (30 k-points, spin-polarised) on 4 vCPUs (Intel Xeon), summing to 2.4 min.", "r²SCAN single point (28 atoms, 120 k-points): 8 s on 16 vCPUs (AMD EPYC).", "r²SCAN relaxation (28 atoms, 30 k-points, 5 steps): 9 s on 16 vCPUs (Intel Xeon).", "r²SCAN relaxation (28 atoms, 16 k-points, 6 steps): 35 s on 4 vCPUs (Intel Xeon).", "r²SCAN single point with band energies (28 atoms, 30 k-points, bands at 67 k-points): 13 s on 16 vCPUs (AMD EPYC).", "r²SCAN single point with band energies (28 atoms, 30 k-points, bands at 8 k-points): 30 s on 4 vCPUs (Intel Xeon).", "r²SCAN+SOC single point with band energies (28 atoms, 16 k-points, bands at 13 k-points): 16 s on 16 vCPUs (AMD EPYC).", "Together these used 28 vCPU-minutes."]}}